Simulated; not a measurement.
{"series": "ZrO2 with n Al on cation sites and n Ta on cation sites, in a cell of 32 formula units, stress-free", "what_changes": "the number n", "about": "These values are gathered from the members' own records, and the series may have further members that aren't given here. A pair of members is compared in the methods that have both. The methods disagree on it if two put it in opposite orders, each by more than any stated margin, and it's otherwise too close to tell if one is within that margin. Signs are counted likewise. A percentage is null where the mean size is within the margin. Agreement between methods doesn't show that they're right.", "quantities": [{"quantity": "the monoclinic (P2₁/c) phase's energy over the polar phase's, in meV per formula unit", "methods_and_checks": ["DFT, from structures that the learned potential PET-MAD proposed. Each semilocal functional has its own relaxations, and any other method is a single point on those of r²SCAN+rVV10. The nearest checks against measurements follow, for r²SCAN+rVV10. The tetragonal phase's energy over the monoclinic's at 0 K, against the heats of that change in hot HfO2 and ZrO2: 28% too high on 2 values (mark 30%); the change is 98% off. This missed our marks. Whether the dopants with which one lab found a high remanent polarisation (Y, La, Sr, Ba, Nd, Sm and Er) favour polar over monoclinic HfO2, at 6.25%, more than those with a low one (Al, Ga, In, Mg, Co and Ni): 42 of 42 pairs go the right way. This met our marks. The order within either group wasn't tested. Which way HfO2's phases move with more Y, Sr, Ba, Mg or Ce, against experiment: 5 of 6 go the right way. This met our marks. The wrong one is Mg's."], "members": [{"member": "n = 0 (Zr32O64)", "r²SCAN+rVV10": -34.2, "r²SCAN": -50.4, "PBEsol": -52.7, "LDA": -39.5, "HSE06": -62.7, "RPA@r²SCAN": -39.3}, {"member": "n = 1 (Zr30AlTaO64)", "r²SCAN+rVV10": -36.6, "r²SCAN": -52.1, "PBEsol": -54.4, "LDA": -42.1, "HSE06": -64.0}, {"member": "n = 2 (Zr28Al2Ta2O64)", "r²SCAN+rVV10": -34.7, "r²SCAN": -49.5, "PBEsol": -51.9, "LDA": -40.4, "HSE06": -62.7}, {"member": "n = 4 (Zr24Al4Ta4O64)", "r²SCAN+rVV10": -43.1, "r²SCAN": -51.4, "PBEsol": -58.9, "LDA": -52.2, "HSE06": -61.9}], "agreement": {"margin": 2.0, "all methods": {"on_each_member's_sign": {"agree": 4, "disagree": 0}, "on_each_pair's_order": {"agree": 0, "disagree": 1, "too_close_to_tell": 5}}, "r²SCAN against r²SCAN+rVV10": {"on_each_member's_sign": {"agree": 4, "disagree": 0}, "on_each_pair's_order": {"agree": 0, "disagree": 0, "too_close_to_tell": 6}, "mean_difference": -13.7, "mean_absolute_difference_as_percent_of_the_mean_size": 36.9, "mean_absolute_difference_in_changes_between_members_as_percent_of_their_mean_size": 85.3}, "PBEsol against r²SCAN+rVV10": {"on_each_member's_sign": {"agree": 4, "disagree": 0}, "on_each_pair's_order": {"agree": 3, "disagree": 0, "too_close_to_tell": 3}, "mean_difference": -17.3, "mean_absolute_difference_as_percent_of_the_mean_size": 46.6, "mean_absolute_difference_in_changes_between_members_as_percent_of_their_mean_size": 30.4}, "LDA against r²SCAN+rVV10": {"on_each_member's_sign": {"agree": 4, "disagree": 0}, "on_each_pair's_order": {"agree": 4, "disagree": 0, "too_close_to_tell": 2}, "mean_difference": -6.4, "mean_absolute_difference_as_percent_of_the_mean_size": 17.2, "mean_absolute_difference_in_changes_between_members_as_percent_of_their_mean_size": 40.6}, "HSE06 against r²SCAN+rVV10": {"on_each_member's_sign": {"agree": 4, "disagree": 0}, "on_each_pair's_order": {"agree": 0, "disagree": 1, "too_close_to_tell": 5}, "mean_difference": -25.7, "mean_absolute_difference_as_percent_of_the_mean_size": 69.1, "mean_absolute_difference_in_changes_between_members_as_percent_of_their_mean_size": 103.8}}}, {"quantity": "the tetragonal (P4₂/nmc) phase's energy over the polar phase's, in meV per formula unit", "methods_and_checks": ["DFT, from structures that the learned potential PET-MAD proposed. Each semilocal functional has its own relaxations, and any other method is a single point on those of r²SCAN+rVV10. The nearest checks against measurements follow, for r²SCAN+rVV10. The tetragonal phase's energy over the monoclinic's at 0 K, against the heats of that change in hot HfO2 and ZrO2: 28% too high on 2 values (mark 30%); the change is 98% off. This missed our marks. Whether the dopants with which one lab found a high remanent polarisation (Y, La, Sr, Ba, Nd, Sm and Er) favour polar over monoclinic HfO2, at 6.25%, more than those with a low one (Al, Ga, In, Mg, Co and Ni): 42 of 42 pairs go the right way. This met our marks. The order within either group wasn't tested. Which way HfO2's phases move with more Y, Sr, Ba, Mg or Ce, against experiment: 5 of 6 go the right way. This met our marks. The wrong one is Mg's."], "members": [{"member": "n = 0 (Zr32O64)", "r²SCAN+rVV10": 26.8, "r²SCAN": 30.4, "PBEsol": 26.0, "LDA": 10.1, "HSE06": 31.7, "RPA@r²SCAN": 24.3}, {"member": "n = 1 (Zr30AlTaO64)", "r²SCAN+rVV10": 11.9, "r²SCAN": 14.0, "PBEsol": 14.3, "LDA": 0.1, "HSE06": 16.6}, {"member": "n = 2 (Zr28Al2Ta2O64)", "r²SCAN+rVV10": -0.9, "r²SCAN": -2.2, "PBEsol": 5.2, "LDA": -3.5, "HSE06": -0.5}, {"member": "n = 4 (Zr24Al4Ta4O64)", "note": "Its own record lists a doubt. The cell that is listed as tetragonal is so only on average. It has distorted with the cell's own period, and only 50% of the Hf and Zr that could have eight bonds keep them. An undistorted tetragonal phase would lie higher. In r²SCAN, the tetragonal phase relaxed to a structure nearer to the Pbcn phase.", "r²SCAN+rVV10": -22.7, "PBEsol": -17.7, "LDA": -25.3, "HSE06": -17.8}], "agreement": {"margin": 2.0, "all methods": {"on_each_member's_sign": {"agree": 2, "disagree": 1, "too_close_to_tell": 1}, "on_each_pair's_order": {"agree": 6, "disagree": 0}}, "PBEsol against r²SCAN+rVV10": {"on_each_member's_sign": {"agree": 3, "disagree": 0, "too_close_to_tell": 1}, "on_each_pair's_order": {"agree": 6, "disagree": 0}, "mean_difference": 3.17, "mean_absolute_difference_as_percent_of_the_mean_size": 23.0, "mean_absolute_difference_in_changes_between_members_as_percent_of_their_mean_size": 14.4}, "LDA against r²SCAN+rVV10": {"on_each_member's_sign": {"agree": 2, "disagree": 0, "too_close_to_tell": 2}, "on_each_pair's_order": {"agree": 6, "disagree": 0}, "mean_difference": -8.43, "mean_absolute_difference_as_percent_of_the_mean_size": 54.1, "mean_absolute_difference_in_changes_between_members_as_percent_of_their_mean_size": 31.9}, "HSE06 against r²SCAN+rVV10": {"on_each_member's_sign": {"agree": 3, "disagree": 0, "too_close_to_tell": 1}, "on_each_pair's_order": {"agree": 6, "disagree": 0}, "mean_difference": 3.72, "mean_absolute_difference_as_percent_of_the_mean_size": 23.9, "mean_absolute_difference_in_changes_between_members_as_percent_of_their_mean_size": 8.5}, "r²SCAN against r²SCAN+rVV10": {"on_each_member's_sign": {"agree": 2, "disagree": 0, "too_close_to_tell": 1}, "on_each_pair's_order": {"agree": 3, "disagree": 0}, "mean_difference": 1.47, "mean_absolute_difference_as_percent_of_the_mean_size": 17.7, "mean_absolute_difference_in_changes_between_members_as_percent_of_their_mean_size": 17.7}}}, {"quantity": "the polar phase's gap, in eV", "methods_and_checks": ["DFT, from structures that the learned potential PET-MAD proposed. Each semilocal functional has its own relaxations, and any other method is a single point on those of r²SCAN+rVV10. The gap counts a defect's level. The nearest checks against measurements follow. The HSE06 gap, against a film of Hf0.5Zr0.5O2: 6% too high on 1 value (mark 10%). This met our marks."], "members": [{"member": "n = 0 (Zr32O64)", "r²SCAN+rVV10": 4.4, "r²SCAN": 4.4, "PBEsol": 3.87, "LDA": 3.9, "HSE06": 5.52, "G₀W₀@r²SCAN": 5.76}, {"member": "n = 1 (Zr30AlTaO64)", "r²SCAN+rVV10": 4.06, "r²SCAN": 4.09, "PBEsol": 3.58, "LDA": 3.56, "HSE06": 5.19}, {"member": "n = 2 (Zr28Al2Ta2O64)", "r²SCAN+rVV10": 4.17, "r²SCAN": 4.18, "PBEsol": 3.68, "LDA": 3.67, "HSE06": 5.3}, {"member": "n = 4 (Zr24Al4Ta4O64)", "r²SCAN+rVV10": 4.07, "r²SCAN": 4.12, "PBEsol": 3.57, "LDA": 3.49, "HSE06": 5.2}], "agreement": {"margin": 0.03, "all methods": {"on_each_member's_sign": {"agree": 4, "disagree": 0}, "on_each_pair's_order": {"agree": 5, "disagree": 0, "too_close_to_tell": 1}}, "r²SCAN against r²SCAN+rVV10": {"on_each_member's_sign": {"agree": 4, "disagree": 0}, "on_each_pair's_order": {"agree": 5, "disagree": 0, "too_close_to_tell": 1}, "mean_difference": 0.0225, "mean_absolute_difference_as_percent_of_the_mean_size": 0.5, "mean_absolute_difference_in_changes_between_members_as_percent_of_their_mean_size": 15.2}, "PBEsol against r²SCAN+rVV10": {"on_each_member's_sign": {"agree": 4, "disagree": 0}, "on_each_pair's_order": {"agree": 5, "disagree": 0, "too_close_to_tell": 1}, "mean_difference": -0.5, "mean_absolute_difference_as_percent_of_the_mean_size": 12.0, "mean_absolute_difference_in_changes_between_members_as_percent_of_their_mean_size": 14.3}, "LDA against r²SCAN+rVV10": {"on_each_member's_sign": {"agree": 4, "disagree": 0}, "on_each_pair's_order": {"agree": 5, "disagree": 0, "too_close_to_tell": 1}, "mean_difference": -0.52, "mean_absolute_difference_as_percent_of_the_mean_size": 12.5, "mean_absolute_difference_in_changes_between_members_as_percent_of_their_mean_size": 21.4}, "HSE06 against r²SCAN+rVV10": {"on_each_member's_sign": {"agree": 4, "disagree": 0}, "on_each_pair's_order": {"agree": 5, "disagree": 0, "too_close_to_tell": 1}, "mean_difference": 1.13, "mean_absolute_difference_as_percent_of_the_mean_size": 27.0, "mean_absolute_difference_in_changes_between_members_as_percent_of_their_mean_size": 2.7}}}, {"quantity": "the barrier to uniform reversal by the tetragonal structure, in meV per formula unit", "methods_and_checks": ["DFT, from structures that the learned potential PET-MAD proposed. Each semilocal functional has its own relaxations, and any other method is a single point on those of r²SCAN+rVV10. A barrier is its top over the starting state, so it leaves out the larger climb from any lower structure on the way. Barriers have no measured values. The nearest checks against measurements follow, for r²SCAN+rVV10. The steepest slope of a uniform reversal's energy against its polarisation, on the route where it's least, against the coercive fields along c of (111) HfO2 films with Ce, Y or Zr: 7.7 times as large on 5 values (mark 50%). This missed our marks. Films switch by nuclei and moving walls."], "members": [{"member": "n = 0 (Zr32O64)", "r²SCAN+rVV10": 42.2, "r²SCAN": 40.8, "PBEsol": 41.5, "LDA": 39.0, "HSE06": 41.1, "RPA@r²SCAN": 45.6}, {"member": "n = 1 (Zr30AlTaO64)", "r²SCAN+rVV10": 30.7, "r²SCAN": 29.2, "PBEsol": 31.7, "LDA": 30.4, "HSE06": 28.7}, {"member": "n = 2 (Zr28Al2Ta2O64)", "r²SCAN+rVV10": 27.2, "r²SCAN": 24.0, "PBEsol": 29.7, "LDA": 28.0, "HSE06": 24.4}, {"member": "n = 4 (Zr24Al4Ta4O64)", "note": "No value, as the reversed state relaxed to a structure nearer to the tetragonal phase."}], "agreement": {"margin": 2.0, "all methods": {"on_each_member's_sign": {"agree": 3, "disagree": 0}, "on_each_pair's_order": {"agree": 2, "disagree": 0, "too_close_to_tell": 1}}, "r²SCAN against r²SCAN+rVV10": {"on_each_member's_sign": {"agree": 3, "disagree": 0}, "on_each_pair's_order": {"agree": 3, "disagree": 0}, "mean_difference": -2.03, "mean_absolute_difference_as_percent_of_the_mean_size": 6.1, "mean_absolute_difference_in_changes_between_members_as_percent_of_their_mean_size": 12.0}, "PBEsol against r²SCAN+rVV10": {"on_each_member's_sign": {"agree": 3, "disagree": 0}, "on_each_pair's_order": {"agree": 2, "disagree": 0, "too_close_to_tell": 1}, "mean_difference": 0.933, "mean_absolute_difference_as_percent_of_the_mean_size": 4.2, "mean_absolute_difference_in_changes_between_members_as_percent_of_their_mean_size": 21.3}, "LDA against r²SCAN+rVV10": {"on_each_member's_sign": {"agree": 3, "disagree": 0}, "on_each_pair's_order": {"agree": 3, "disagree": 0}, "mean_difference": -0.9, "mean_absolute_difference_as_percent_of_the_mean_size": 4.3, "mean_absolute_difference_in_changes_between_members_as_percent_of_their_mean_size": 26.7}, "HSE06 against r²SCAN+rVV10": {"on_each_member's_sign": {"agree": 3, "disagree": 0}, "on_each_pair's_order": {"agree": 3, "disagree": 0}, "mean_difference": -1.97, "mean_absolute_difference_as_percent_of_the_mean_size": 5.9, "mean_absolute_difference_in_changes_between_members_as_percent_of_their_mean_size": 11.3}}}, {"quantity": "the barrier to uniform reversal across the cation planes, in meV per formula unit", "methods_and_checks": ["DFT, from structures that the learned potential PET-MAD proposed. Each semilocal functional has its own relaxations, and any other method is a single point on those of r²SCAN+rVV10. A barrier is its top over the starting state, so it leaves out the larger climb from any lower structure on the way. Barriers have no measured values. The nearest checks against measurements follow, for r²SCAN+rVV10. The steepest slope of a uniform reversal's energy against its polarisation, on the route where it's least, against the coercive fields along c of (111) HfO2 films with Ce, Y or Zr: 7.7 times as large on 5 values (mark 50%). This missed our marks. Films switch by nuclei and moving walls."], "members": [{"member": "n = 0 (Zr32O64)", "r²SCAN+rVV10": 129.1, "r²SCAN": 142.4, "PBEsol": 134.8, "LDA": 130.7, "HSE06": 163.8, "RPA@r²SCAN": 144.0}, {"member": "n = 1 (Zr30AlTaO64)", "r²SCAN+rVV10": 127.6, "r²SCAN": 141.5, "PBEsol": 131.9, "LDA": 127.0, "HSE06": 162.3}, {"member": "n = 2 (Zr28Al2Ta2O64)", "r²SCAN+rVV10": 126.3, "r²SCAN": 141.4, "PBEsol": 128.2, "LDA": 122.8, "HSE06": 160.4}, {"member": "n = 4 (Zr24Al4Ta4O64)", "note": "No value, as the reversed state relaxed to a structure nearer to the tetragonal phase."}], "agreement": {"margin": 2.0, "all methods": {"on_each_member's_sign": {"agree": 3, "disagree": 0}, "on_each_pair's_order": {"agree": 0, "disagree": 0, "too_close_to_tell": 3}}, "r²SCAN against r²SCAN+rVV10": {"on_each_member's_sign": {"agree": 3, "disagree": 0}, "on_each_pair's_order": {"agree": 0, "disagree": 0, "too_close_to_tell": 3}, "mean_difference": 14.1, "mean_absolute_difference_as_percent_of_the_mean_size": 11.0, "mean_absolute_difference_in_changes_between_members_as_percent_of_their_mean_size": null}, "PBEsol against r²SCAN+rVV10": {"on_each_member's_sign": {"agree": 3, "disagree": 0}, "on_each_pair's_order": {"agree": 1, "disagree": 0, "too_close_to_tell": 2}, "mean_difference": 3.97, "mean_absolute_difference_as_percent_of_the_mean_size": 3.1, "mean_absolute_difference_in_changes_between_members_as_percent_of_their_mean_size": null}, "LDA against r²SCAN+rVV10": {"on_each_member's_sign": {"agree": 3, "disagree": 0}, "on_each_pair's_order": {"agree": 1, "disagree": 0, "too_close_to_tell": 2}, "mean_difference": -0.833, "mean_absolute_difference_as_percent_of_the_mean_size": 1.5, "mean_absolute_difference_in_changes_between_members_as_percent_of_their_mean_size": null}, "HSE06 against r²SCAN+rVV10": {"on_each_member's_sign": {"agree": 3, "disagree": 0}, "on_each_pair's_order": {"agree": 1, "disagree": 0, "too_close_to_tell": 2}, "mean_difference": 34.5, "mean_absolute_difference_as_percent_of_the_mean_size": 27.0, "mean_absolute_difference_in_changes_between_members_as_percent_of_their_mean_size": null}}}, {"quantity": "the barrier on the lowest free path found, in meV per formula unit", "methods_and_checks": ["DFT, from structures that the learned potential PET-MAD proposed. Each semilocal functional has its own relaxations, and any other method is a single point on those of r²SCAN+rVV10. A barrier is its top over the starting state, so it leaves out the larger climb from any lower structure on the way. On a free path the rows of atoms needn't reverse in step, so its barrier depends on the cell's size. The main method is r²SCAN+rVV10. The other methods have only the saddle that is highest in the main one. Barriers have no measured values. The nearest checks against measurements follow, for r²SCAN+rVV10. The steepest slope of a uniform reversal's energy against its polarisation, on the route where it's least, against the coercive fields along c of (111) HfO2 films with Ce, Y or Zr: 7.7 times as large on 5 values (mark 50%). This missed our marks. Films switch by nuclei and moving walls."], "members": [{"member": "n = 0 (Zr32O64)", "note": "Its rows are in step at its top.", "r²SCAN+rVV10": 42.2, "r²SCAN": 40.8, "PBEsol": 41.6, "LDA": 38.3, "HSE06": 40.9}, {"member": "n = 1 (Zr30AlTaO64)", "r²SCAN+rVV10": 21.9, "r²SCAN": 19.3, "PBEsol": 23.8, "LDA": 20.4, "HSE06": 21.2}, {"member": "n = 2 (Zr28Al2Ta2O64)", "note": "Its own record lists a doubt. The structure found as the free path's top lies no higher than an end of its path in HSE06 (6.9 meV per formula unit), so it's no top there, and isn't given as a barrier. The free path's top lies at 1.25 eV a cell in PET-MAD and 0.34 in r²SCAN+rVV10, where an atom has moved 0.60 Å from the path. So the search is a poor guide here, and it wasn't tested that this saddle still joins the two states.", "r²SCAN+rVV10": 10.7, "r²SCAN": 6.8, "PBEsol": 14.4, "LDA": 13.3}, {"member": "n = 4 (Zr24Al4Ta4O64)", "note": "Not every route had a reversed state to search towards. Its own record lists a doubt. In r²SCAN no saddle was found near the free path's top, so it has no value there. The structure found as the free path's top lies no higher than an end of its path in LDA (6.1 meV per formula unit) and HSE06 (-2.0 meV per formula unit), so it's no top there, and isn't given as a barrier.", "r²SCAN+rVV10": 3.5, "PBEsol": 6.6}], "agreement": {"margin": 2.0, "all methods": {"on_each_member's_sign": {"agree": 4, "disagree": 0}, "on_each_pair's_order": {"agree": 6, "disagree": 0}}, "PBEsol against r²SCAN+rVV10": {"on_each_member's_sign": {"agree": 4, "disagree": 0}, "on_each_pair's_order": {"agree": 6, "disagree": 0}, "mean_difference": 2.03, "mean_absolute_difference_as_percent_of_the_mean_size": 11.9, "mean_absolute_difference_in_changes_between_members_as_percent_of_their_mean_size": 11.1}, "r²SCAN against r²SCAN+rVV10": {"on_each_member's_sign": {"agree": 3, "disagree": 0}, "on_each_pair's_order": {"agree": 3, "disagree": 0}, "mean_difference": -2.63, "mean_absolute_difference_as_percent_of_the_mean_size": 10.6, "mean_absolute_difference_in_changes_between_members_as_percent_of_their_mean_size": 7.9}, "LDA against r²SCAN+rVV10": {"on_each_member's_sign": {"agree": 3, "disagree": 0}, "on_each_pair's_order": {"agree": 3, "disagree": 0}, "mean_difference": -0.933, "mean_absolute_difference_as_percent_of_the_mean_size": 10.7, "mean_absolute_difference_in_changes_between_members_as_percent_of_their_mean_size": 20.6}, "HSE06 against r²SCAN+rVV10": {"on_each_member's_sign": {"agree": 2, "disagree": 0}, "on_each_pair's_order": {"agree": 1, "disagree": 0}, "mean_difference": -1.0, "mean_absolute_difference_as_percent_of_the_mean_size": 3.1, "mean_absolute_difference_in_changes_between_members_as_percent_of_their_mean_size": 3.0}}}, {"quantity": "the polarisation that reverses by the tetragonal structure, in μC/cm²", "methods_and_checks": ["DFT, from structures that the learned potential PET-MAD proposed. Each semilocal functional has its own relaxations, and any other method is a single point on those of r²SCAN+rVV10. The nearest checks against measurements follow, for r²SCAN+rVV10. The polarisation by the tetragonal route, against spontaneous ones inferred from Y-doped HfO2 films: 12% off on 3 values (mark 20%). This met our marks. That polarisation, against √3 times the remanent one of (111) HfO2 films with Ce, Y or Zr: 2.1 times as large on 5 values (mark 20%); the changes are 46% off; 2 of 2 go the right way. This missed our marks. A remanent value counts only the part of a film that is polar and switches."], "members": [{"member": "n = 0 (Zr32O64)", "r²SCAN+rVV10": 53.7, "r²SCAN": 51.7, "PBEsol": 54.5, "LDA": 56.4}, {"member": "n = 1 (Zr30AlTaO64)", "r²SCAN+rVV10": 50.9, "r²SCAN": 48.5, "PBEsol": 51.8, "LDA": 54.3}, {"member": "n = 2 (Zr28Al2Ta2O64)", "r²SCAN+rVV10": 47.5, "r²SCAN": 44.4, "PBEsol": 48.7, "LDA": 51.8}, {"member": "n = 4 (Zr24Al4Ta4O64)", "note": "No value, as the reversed state relaxed to a structure nearer to the tetragonal phase."}], "agreement": {"margin": 0.3, "all methods": {"on_each_member's_sign": {"agree": 3, "disagree": 0}, "on_each_pair's_order": {"agree": 3, "disagree": 0}}, "r²SCAN against r²SCAN+rVV10": {"on_each_member's_sign": {"agree": 3, "disagree": 0}, "on_each_pair's_order": {"agree": 3, "disagree": 0}, "mean_difference": -2.5, "mean_absolute_difference_as_percent_of_the_mean_size": 4.9, "mean_absolute_difference_in_changes_between_members_as_percent_of_their_mean_size": 17.7}, "PBEsol against r²SCAN+rVV10": {"on_each_member's_sign": {"agree": 3, "disagree": 0}, "on_each_pair's_order": {"agree": 3, "disagree": 0}, "mean_difference": 0.967, "mean_absolute_difference_as_percent_of_the_mean_size": 1.9, "mean_absolute_difference_in_changes_between_members_as_percent_of_their_mean_size": 6.5}, "LDA against r²SCAN+rVV10": {"on_each_member's_sign": {"agree": 3, "disagree": 0}, "on_each_pair's_order": {"agree": 3, "disagree": 0}, "mean_difference": 3.47, "mean_absolute_difference_as_percent_of_the_mean_size": 6.8, "mean_absolute_difference_in_changes_between_members_as_percent_of_their_mean_size": 25.8}}}, {"quantity": "the polarisation that reverses across the cation planes, in μC/cm²", "methods_and_checks": ["DFT, from structures that the learned potential PET-MAD proposed. Each semilocal functional has its own relaxations, and any other method is a single point on those of r²SCAN+rVV10. The nearest checks against measurements follow, for r²SCAN+rVV10. The polarisation by the tetragonal route, against spontaneous ones inferred from Y-doped HfO2 films: 12% off on 3 values (mark 20%). This met our marks. That polarisation, against √3 times the remanent one of (111) HfO2 films with Ce, Y or Zr: 2.1 times as large on 5 values (mark 20%); the changes are 46% off; 2 of 2 go the right way. This missed our marks. A remanent value counts only the part of a film that is polar and switches."], "members": [{"member": "n = 0 (Zr32O64)", "r²SCAN+rVV10": 66.5, "r²SCAN": 67.8, "PBEsol": 66.2, "LDA": 66.1}, {"member": "n = 1 (Zr30AlTaO64)", "r²SCAN+rVV10": 70.1, "r²SCAN": 71.8, "PBEsol": 69.6, "LDA": 69.0}, {"member": "n = 2 (Zr28Al2Ta2O64)", "r²SCAN+rVV10": 74.7, "r²SCAN": 78.5, "PBEsol": 73.6, "LDA": 72.3}, {"member": "n = 4 (Zr24Al4Ta4O64)", "note": "No value, as the reversed state relaxed to a structure nearer to the tetragonal phase."}], "agreement": {"margin": 0.3, "all methods": {"on_each_member's_sign": {"agree": 3, "disagree": 0}, "on_each_pair's_order": {"agree": 3, "disagree": 0}}, "r²SCAN against r²SCAN+rVV10": {"on_each_member's_sign": {"agree": 3, "disagree": 0}, "on_each_pair's_order": {"agree": 3, "disagree": 0}, "mean_difference": 2.27, "mean_absolute_difference_as_percent_of_the_mean_size": 3.2, "mean_absolute_difference_in_changes_between_members_as_percent_of_their_mean_size": 30.5}, "PBEsol against r²SCAN+rVV10": {"on_each_member's_sign": {"agree": 3, "disagree": 0}, "on_each_pair's_order": {"agree": 3, "disagree": 0}, "mean_difference": -0.633, "mean_absolute_difference_as_percent_of_the_mean_size": 0.9, "mean_absolute_difference_in_changes_between_members_as_percent_of_their_mean_size": 9.8}, "LDA against r²SCAN+rVV10": {"on_each_member's_sign": {"agree": 3, "disagree": 0}, "on_each_pair's_order": {"agree": 3, "disagree": 0}, "mean_difference": -1.3, "mean_absolute_difference_as_percent_of_the_mean_size": 1.8, "mean_absolute_difference_in_changes_between_members_as_percent_of_their_mean_size": 24.4}}}]}